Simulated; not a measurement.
{"formula": "Sr9Ni7O21", "space_group": "P1", "property": "magnetic ground state among collinear orders", "method": {"name": "r²SCAN+U (U = 2.4 eV on Ni)", "program": "dft", "known_error": "On oxides and halides with a U in our tests, it told rightly whether a magnet has a net moment or is an antiferromagnet in 158 of 184, missed measured ordered moments by 0.3 μB on average, and gave an order to 10 of 11 that really have none. Its competing phases and elements may have used any of our builds. Put on one zero, their energies agreed within 0.13 meV per atom in nine of ten, but about one magnetic run in fifty ended in another state."}, "notes": ["The moments are spins alone, and a site's is that within a sphere whose radius is about 0.4 of its atom's shortest bond.", "A label such as Ni1 counts that element's sites, in the structure's order.", "In our tests on oxides of divalent Mn or Ni, the gap in r²SCAN with a U was mostly too narrow, by up to 1.8 eV."], "caution": "Some of these results are doubtful; see the notes after them.", "structure": {"cell": {"a": 9.481, "b": 9.503, "c": 13.085, "alpha": 89.96, "beta": 111.18, "gamma": 119.89}, "sites": [["Sr", "1a", 0, 0, 0], ["Sr", "1a", 0.0056, 0.1782, 0.5025], ["Sr", "1a", 0.1083, 0.5365, 0.6677], ["Sr", "1a", 0.1092, 0.7479, 0.1675], ["Sr", "1a", 0.197, 0.1197, 0.3321], ["Sr", "1a", 0.1989, 0.2615, 0.8356], ["Sr", "1a", 0.3198, 0.8234, 0.5015], ["Sr", "1a", 0.3278, 0.6719, 0.9977], ["Sr", "1a", 0.4556, 0.39, 0.1615], ["Sr", "1a", 0.4612, 0.2507, 0.6655], ["Sr", "1a", 0.5412, 0.9685, 0.8352], ["Sr", "1a", 0.5463, 0.7574, 0.3351], ["Sr", "1a", 0.6485, 0.3316, 0.0007], ["Sr", "1a", 0.6603, 0.5032, 0.4996], ["Sr", "1a", 0.7395, 0.8879, 0.6621], ["Sr", "1a", 0.7476, 0.0412, 0.1693], ["Sr", "1a", 0.9075, 0.4698, 0.3382], ["Sr", "1a", 0.9141, 0.612, 0.8364], ["Ni", "1a", 0.1065, 0.3922, 0.1749], ["Ni", "1a", 0.1061, 0.9525, 0.6757], ["Ni", "1a", 0.2543, 0.9578, 0.8947], ["Ni", "1a", 0.2621, 0.4695, 0.3977], ["Ni", "1a", 0.3931, 0.5286, 0.6068], ["Ni", "1a", 0.3937, 0.037, 0.1035], ["Ni", "1a", 0.5416, 0.1087, 0.326], ["Ni", "1a", 0.6065, 0.6743, 0.8258], ["Ni", "1a", 0.6832, 0.6778, 0.0451], ["Ni", "1a", 0.6866, 0.1793, 0.5448], ["Ni", "1a", 0.823, 0.2481, 0.7506], ["Ni", "1a", 0.8302, 0.7595, 0.2507], ["Ni", "1a", 0.9581, 0.3166, 0.9564], ["Ni", "1a", 0.9653, 0.813, 0.4564], ["O", "1a", 0.0175, 0.6685, 0.5237], ["O", "1a", 0.0326, 0.9223, 0.7966], ["O", "1a", 0.0491, 0.5156, 0.0454], ["O", "1a", 0.0414, 0.2816, 0.3049], ["O", "1a", 0.0497, 0.4208, 0.8486], ["O", "1a", 0.054, 0.8039, 0.3474], ["O", "1a", 0.1529, 0.3144, 0.0492], ["O", "1a", 0.1747, 0.8496, 1.0006], ["O", "1a", 0.176, 0.9959, 0.5552], ["O", "1a", 0.1801, 0.4997, 0.5019], ["O", "1a", 0.2, 0.5993, 0.3079], ["O", "1a", 0.2132, 0.7666, 0.8187], ["O", "1a", 0.2767, 0.3802, 0.6828], ["O", "1a", 0.2947, 0.067, 0.194], ["O", "1a", 0.3185, 0.1453, 0.9959], ["O", "1a", 0.3325, 0.3525, 0.5005], ["O", "1a", 0.3386, 0.0861, 0.7969], ["O", "1a", 0.3592, 0.4404, 0.305], ["O", "1a", 0.4541, 0.715, 0.7037], ["O", "1a", 0.4581, 0.9119, 0.1981], ["O", "1a", 0.4725, 0.4816, 0.9769], ["O", "1a", 0.4896, 0.1804, 0.454], ["O", "1a", 0.4764, 1.0029, 1.0007], ["O", "1a", 0.4808, 0.6515, 0.5038], ["O", "1a", 0.5955, 0.0737, 0.6531], ["O", "1a", 0.6067, 0.7147, 0.154], ["O", "1a", 0.6096, 0.7882, 0.9456], ["O", "1a", 0.5969, 0.981, 0.4572], ["O", "1a", 0.6129, 0.2279, 0.1939], ["O", "1a", 0.6188, 0.573, 0.7057], ["O", "1a", 0.7445, 0.3012, 0.848], ["O", "1a", 0.7459, 0.6308, 0.3467], ["O", "1a", 0.7792, 0.3792, 0.6525], ["O", "1a", 0.7715, 0.651, 0.9476], ["O", "1a", 0.7909, 0.2811, 0.4516], ["O", "1a", 0.7801, 0.58, 0.1544], ["O", "1a", 0.8497, 0.212, 0.0466], ["O", "1a", 0.8677, 0.1184, 0.8487], ["O", "1a", 0.8763, 0.8345, 0.5547], ["O", "1a", 0.8825, 0.9357, 0.3511], ["O", "1a", 0.8994, 0.1957, 0.6527], ["O", "1a", 0.9078, 0.8828, 0.1503]], "relaxed_in": "r²SCAN+U (U = 2.4 eV on Ni)", "starting_structure": "a calculated one from the Materials Project"}, "values": {"magnetic_order": "ferromagnetic", "kind_of_order_is_decided_in_this_method": false, "net_moment_μB_per_formula_unit": 2.0, "magnetisation_T": 0.05, "site_moments_μB": {"Ni1": 1.67, "Ni7": 1.67, "O3": 0.05, "O4": 0.04, "O7": 0.06, "O11": 0.04, "O14": 0.04, "O18": 0.04, "O20": 0.04, "O22": 0.05, "O28": 0.05, "O29": 0.04, "O35": 0.05, "O37": 0.05}}, "ground_state": {"method": "r²SCAN+U", "program": "dft", "energy_above_hull_meV_per_atom": 10}, "notes_on_the_results": {"notes": ["A second start reached a lower form with another magnetic state, so the kind of order isn't decided.", "The lowest orders that were compared lie within 1 meV per magnetic atom of each other, so in this method the crystal would order only below about 10 K, if at all, unless other pairs of spins couple more strongly.", "Started from a learned potential's guess instead, DFT relaxes the crystal into another form, with space group P1 and 12.56 Å³ per atom, which is 8 meV per atom lower, and which the energy above the hull doesn't count. That form is ferrimagnetic, with moments of up to 1.68 μB within atomic spheres.", "The magnetic order is undecided, since the lowest states are too close to rank with confidence. One of them has opposed spins and no net moment, and the values are for another.", "This is the lowest state found from 23 collinear starts. With the full k-points, and relaxed only where that promised a gain, the best other state, in which the share of Ni1–Ni7 pairs that are opposed is none at 5.75 Å, none at 5.78 Å and all at 10.10 Å, lies within 0.1 meV per magnetic atom of it. The atoms that count as magnetic here are 1/7 of the Ni.", "The electrons with a U may settle in several states, and this is the lowest that a search found in this cell. A run that starts from free atoms' orbitals, with high parallel spins, ends instead in a metal. Before DFT's relaxation, which may have begun from a structure that a learned potential had relaxed, that lies 6 meV per atom above the lowest state that a search of the orbitals finds."]}}